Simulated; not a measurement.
{"formula": "Cu2HfTe2Se", "space_group": "C2/m", "property": "dielectric response", "method": {"name": "r²SCAN perturbation theory, at 0 K", "program": "dft", "known_error": "In our tests against measurements, in r²SCAN, electronic permittivities over 5, in transition metals' compounds, were typically 16% too high (12 crystals), and static ones under 20 in those compounds were 13% off (10, mostly measured at room temperature)."}, "notes": ["In our tests on crystals that have gaps under 1.5 eV and no Pb or Bi, the electronic permittivity was up to 40% off.", "Our six compounds of Cu had electronic permittivities 15 to 38% too high.", "The indices and the reflectance, at normal incidence, hold well below the gap and above the vibrations, and the polarisability is by Clausius and Mossotti's relation. A single permittivity is a mean over directions, and the single index and the reflectance follow from the mean electronic permittivity. The principal indices are listed lowest first, and the birefringence is their spread.", "Tensors have x along a and y in the plane of a and b, and a Born tensor is that of the atom at its site's listed position, with a row for each direction of the field. An element's sites are numbered in the structure's order.", "The listed frequencies are harmonic, at Γ and transverse, with each degenerate set given once. Stability away from Γ wasn't calculated.", "The values leave out spin–orbit coupling.", "The remaining notes are on the crystal's structure and ground state.", "r²SCAN puts Cu's and Ag's filled d levels too high, so such a compound's gap is typically 0.6 to 1.1 eV too narrow, and can close."], "caution": "Some of these results are doubtful; see the notes after them.", "structure": {"cell": {"a": 19.885, "b": 4.021, "c": 7.238, "beta": 98.39}, "sites": [["Cu", "4i", 0.0451, 0, 0.1569], ["Cu", "4i", 0.287, 0, 0.5761], ["Hf", "4i", 0.3579, 0, 0.9488], ["Te", "4i", 0.2498, 0, 0.2166], ["Te", "4i", 0.419, 0, 0.6294], ["Se", "4i", 0.083, 0, 0.854]], "relaxed_in": "r²SCAN", "starting_structure": "a calculated one from the Open Quantum Materials Database"}, "values": {"static_permittivity": 14.7, "electronic_permittivity": 11.5, "ionic_permittivity": 3.15, "refractive_index": 3.39, "principal_refractive_indices": [3.15, 3.278, 3.72], "birefringence": 0.57, "reflectance_below_the_gap": 0.297, "electronic_polarisability_Å3_per_formula_unit": 26.6, "static_permittivity_tensor": [[11.9, 0, 0.5], [0, 20.4, 0], [0.5, 0, 11.6]], "electronic_permittivity_tensor": [[10.3, 0, 0.4], [0, 13.8, 0], [0.4, 0, 10.4]], "born_charges_e": [{"site": "Cu1", "mean": 0.32, "tensor": [[0.66, 0, 0.28], [0, 0, 0], [0.16, 0, 0.28]]}, {"site": "Cu2", "mean": 0.69, "tensor": [[0.41, 0, -0.08], [0, 0.86, 0], [0.08, 0, 0.8]]}, {"site": "Hf", "mean": 3.67, "tensor": [[2.91, 0, -0.01], [0, 5.44, 0], [0.02, 0, 2.66]]}, {"site": "Te1", "mean": -1.96, "tensor": [[-1.42, 0, 0.23], [0, -2.67, 0], [-0.15, 0, -1.79]]}, {"site": "Te2", "mean": -0.77, "tensor": [[-1.05, 0, 0.34], [0, -0.5, 0], [0.2, 0, -0.76]]}, {"site": "Se", "mean": -1.94, "tensor": [[-1.51, 0, -0.75], [0, -3.13, 0], [-0.32, 0, -1.18]]}], "infrared_active_frequencies_cm-1": [54, 61, 75, 100, 105, 124, 127, 145, 159, 170, 173, 173, 181, 192, 219], "permittivity_that_each_adds": [0.17, 0.03, 0.41, 0.07, 0.0, 0.66, 0.16, 0.12, 0.14, 0.32, 0.64, 0.14, 0.15, 0.05, 0.1], "other_optical_frequencies_cm-1": [39, 55, 70, 71, 91, 92, 113, 119, 135, 143, 148, 157, 170, 170, 172, 184, 200, 217], "highest_polar_longitudinal_frequency_cm-1": 222}, "ground_state": {"method": "r²SCAN", "program": "dft", "energy_above_hull_meV_per_atom": 14, "magnetic_order": "none"}, "notes_on_the_results": {"notes": ["The k-mesh may be coarse for the vibrations. It wasn't refined further, since a small error in their forces would change the static permittivity by under 4%.", "The least direct gap is only 0.66 eV in r²SCAN, whose gaps are usually too narrow, so the electronic permittivity and the figures that grow with it may be too large. In our tests r²SCAN's ε∞ was 7% above measurement in GaAs, but 29% in Cu₂O, whose band edge has d states.", "Of the 3.15 that the ions add to the mean permittivity, 0.66 comes from the vibration at 124 cm⁻¹ (kinetic energy 50% Te and 46% Cu), 0.64 from that at 173 cm⁻¹ (54% Se, 19% Hf, 17% Cu and 10% Te) and 0.41 from that at 75 cm⁻¹ (41% Hf, 24% Cu, 20% Te and 15% Se). The lowest vibration that adds 0.1 or more is at 54 cm⁻¹ (53% Te and 46% Cu), and adds 0.17. The polar vibrations' mean frequency, weighted by what each adds and taken over inverse squares, is 111 cm⁻¹.", "The lowest optical vibration's kinetic energy is 41% Te, 29% Hf and 22% Cu, and the highest one's 44% Se, 26% Cu and 21% Hf.", "The structure's symmetry forbids piezoelectricity."]}, "run_times": {"this_property": ["r²SCAN DFPT Γ-point phonons, permittivity and Born charges with their ground state (12 atoms, 135 k-points, 375-point k-mesh for the density and further k-points of its own for the field's response): 5.8 min on 16 vCPUs (AMD EPYC)."]}}